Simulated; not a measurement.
{"formula": "TmPtSb", "space_group": "F-43m", "property": "point defect", "of": {"defect": "Tm vacancy"}, "method": {"name": "HSE06 supercell at one k-point, with the atoms held where r²SCAN left them after a search in PBEsol, and corrected for its size", "program": "VASP 6.6.1, with our DFT code for the band gap and the permittivities, our DFT code for the step to the valence-band top, and pydefect 0.10.1 for the correction", "known_error": "This sort of defect wasn't checked systematically, but donors' levels deeper than 0.1 eV were 0.3 eV from measured ones on average, and anion vacancies' 0.5 eV. Any check of this hybrid's levels against measurement, here or in the notes, used r²SCAN's step from the supercell's highest filled level to the valence-band top. None was repeated with the hybrid's own step, which is used here. That step is calculated in our DFT code, and is taken to be the same in VASP."}, "notes": ["Charges from +3 to −3 were calculated, in a supercell of 48 atoms whose images lie 11.3 Å apart. There, at one mean-value k-point, away from Γ, VASP relaxed 17 defect structures with PBEsol, and then, with r²SCAN, the best at each charge that the defect held. A relaxation stops, often at its first step in the second functional, once it is predicted to gain under 4 meV more in the first or 8 meV in the second, and that gain is counted. One that runs out of steps may have up to 50 meV left. The size correction (after Kumagai and Oba) uses a static permittivity of 16.8, from our DFT code's perturbation theory with r²SCAN. That functional gives this crystal a direct gap of only 0.29 eV, so the permittivity is a rough one, from a coarse k-mesh that avoids the points of high symmetry.", "This method can miss carriers that trap themselves on low-spin Co in its oxides, so it may miss one on Pt here, and a shallow level may in truth be deep.", "A shallow level's depth isn't the hybrid's own, since the model takes its mass and permittivity from the study in r²SCAN.", "The remaining notes are on the crystal's structure and ground state.", "Tm is calculated as trivalent, with its 4f electrons held in the core, so their moment and levels are left out. Its PAW file is pslibrary's, regenerated with an added f projector that was set by agreement with VASP.", "Tm's empty 4f level may really lie below the conduction band, and narrow the gap.", "The ground state's band edges weren't searched for again with spin–orbit coupling, so its gap with that may be too wide. The ground state's two gaps alone don't show whether spin–orbit coupling has inverted the bands.", "With spin–orbit coupling a gap in r²SCAN is usually too narrow, unless the bands are inverted, so it needn't be nearer the real one than the gap without.", "The ground state's values with spin–orbit coupling are our DFT code's without it, plus the changes that VASP finds in r²SCAN, since our DFT code can't add it with our PAW files that hold 4f electrons in the core."], "caution": "The crystal's structure or ground state is in some doubt; see the notes after the results.", "values": {"host_band_gap_eV": 0.61, "stable_charges": [0, -1, -2, -3], "transition_levels": [{"charges": "0/-1", "above_valence_band_eV": 0.01, "below_conduction_band_eV": 0.6, "kind": "shallow acceptor"}, {"charges": "-1/-2", "above_valence_band_eV": 0.06, "below_conduction_band_eV": 0.55, "kind": "shallow acceptor"}, {"charges": "-2/-3", "above_valence_band_eV": 0.13, "below_conduction_band_eV": 0.48, "kind": "shallow acceptor"}]}, "structure": {"cell": {"a": 6.511}, "sites": [["Tm", "4a", 0, 0, 0], ["Pt", "4c", 0.25, 0.25, 0.25], ["Sb", "4b", 0.5, 0.5, 0.5]], "relaxed_in": "r²SCAN", "starting_structure": "a calculated one from the Materials Project"}, "ground_state": {"method": "r²SCAN", "program": "our DFT code", "energy_above_hull_meV_per_atom": 0, "magnetic_order_without_4f_moments": "none"}, "notes_on_the_results": {"notes": ["VASP then ran HSE06 on three of the defect's structures and on the perfect cell, with the atoms held. Those are the states that were stable in r²SCAN or might become so, and the hybrid hasn't tested any other charge. The valence-band top is the perfect cell's highest level, moved by HSE06's own step from its k-point to the true top, and the gap of 0.6 eV is HSE06's by our DFT code. These values leave out spin–orbit coupling, which narrows the ground state's gap by 0.23 eV. The 4f electrons of Tm are held in the core, so any band edge, level or trapping that they would bring is left out. The step from the perfect cell's highest filled level to the valence-band top is 0.68 eV, by two HSE06 runs in our DFT code on r²SCAN's structures: the perfect supercell at its one k-point, and the crystal's own cell on a k-mesh. Having only one k-point shifts that level, usually downwards through the exact exchange, and counting the step from it cancels that error.", "As the Fermi level rises through the gap, the defect's charge goes from 0 to −1, then −2, then −3. (0/−1) is shallow: no deeper state of its hole was found, and a hydrogen-like model with a calculated band mass of 0.31 free-electron masses binds it by roughly 0.015 eV. (−1/−2) is shallow: no deeper state of its hole was found, and a hydrogen-like model with a calculated band mass of 0.31 free-electron masses binds it by roughly 0.059 eV. (−2/−3) is shallow: no deeper state of its hole was found, and a hydrogen-like model with a calculated band mass of 0.31 free-electron masses binds it by roughly 0.13 eV. No positive state was found to be stable in the gap.", "Counting from the valence-band top, the study from r²SCAN's energies, in the same gap, has (0/−1) shallow, about 0.015 eV from the valence-band top by a hydrogen-like model; (−1/−2) shallow, about 0.059 eV from the valence-band top by a hydrogen-like model; (−2/−3) shallow, about 0.13 eV from the valence-band top by a hydrogen-like model.", "At a charge of −3, its 4 nearest Pt (at first 2.82 Å away) move about 0.1 Å outwards, and its 6 nearest Sb (at first 3.26 Å away) move about 0.1 Å inwards.", "The remaining notes are on the crystal's structure and ground state.", "Without spin–orbit coupling, a narrow gap in r²SCAN of a compound of Sb, Te, Hg or Tl can be too wide as well as too narrow."]}, "run_times": {"this_property": ["Our DFT code, r²SCAN single point (3 atoms, 5×5×5 k-mesh): 4 s on 4 vCPUs (AMD EPYC).", "Our DFT code, HSE06 single point (3 atoms, 6×6×6 k-mesh): 12 s on 16 vCPUs (AMD EPYC).", "Our DFT code, HSE06 single point with band energies (3 atoms, 6×6×6 k-mesh, bands at 2 k-points): 25 s on 16 vCPUs (AMD EPYC).", "Our DFT code, r²SCAN single point with band energies (3 atoms, 7×7×7 k-mesh, bands at 4 k-points): 5 s on 4 vCPUs (AMD EPYC).", "Our DFT code, r²SCAN DFPT permittivity and Born charges with their ground state (3 atoms, 5×5×5 k-mesh): 31 s on 4 vCPUs (AMD EPYC).", "Our DFT code, r²SCAN DFPT Γ-point phonons with their ground state (3 atoms, 5×5×5 k-mesh): 48 s on 4 vCPUs (AMD EPYC).", "pydefect, finite-size charge corrections, 24 runs: 2 to 3 s each on 4 vCPUs, summing to 49 s.", "Our DFT code, HSE06 single point of the perfect supercell for the step to the valence-band top (48 atoms, 1 k-point): 53 s on 16 vCPUs (Intel Xeon).", "Our DFT code, HSE06 single point with band edges for the step to the valence-band top (3 atoms, 392 k-points): 24 s on 16 vCPUs (Intel Xeon).", "Its runs, timed or not, include those on the perfect crystal, and the semilocal search for the defect's structures."]}}